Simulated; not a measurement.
{"material": "amorphous Fe₈₁B₁₀Co₉", "nominal_atomic_percent": {"B": 10.0, "Co": 9.0, "Fe": 81.0}, "how_its_cells_were_made": "The learned potential PET-OMat-S 1.0 cooled 4 melts of about 100 atoms (starting temperature 2800 to 3100 K) at 77 to 84 K/ps, with its pressure corrected to DFT's, to 45% of their starting temperature, and then to 300 K in a few ps. VASP, in r²SCAN at one k-point, with collinear spin from a ferromagnetic start, then relaxed each glass's atoms and volume at 0 K. So fast a quench leaves more disorder than a real glass has, and the composition may really crystallise or unmix.", "cell": "Number 1 of 4. One cell's values scatter about the glass's.", "atoms_in_the_cell": {"B": 9, "Co": 9, "Fe": 79}, "structure": {"method": "A learned potential's quench, relaxed in r²SCAN by VASP.", "cubic_cell_side_angstrom": 10.333, "positions_angstrom": {"B": [[5.57, 9.58, 9.78], [6.79, 2.27, 0.4], [8.07, 7.05, 10.14], [4.07, 8.91, 9.02], [5.74, 2.07, 4.33], [9.3, 9.47, 7.58], [1.11, 9.36, 3.35], [3.54, 7.35, 3.99], [9.24, 0.03, 0.15]], "Co": [[0.28, 7.92, 7.41], [7.66, 0.16, 6.96], [1.53, 0.9, 2.6], [4.0, 7.22, 7.83], [7.54, 3.07, 7.05], [10.12, 7.05, 9.55], [0.38, 9.5, 9.25], [1.22, 8.78, 5.32], [6.66, 8.14, 0.76]], "Fe": [[2.6, 0.38, 4.88], [3.04, 4.59, 1.53], [4.89, 2.97, 8.08], [9.67, 4.0, 5.49], [2.96, 6.96, 1.82], [7.73, 5.29, 6.0], [5.58, 9.32, 7.53], [2.17, 7.74, 9.75], [7.78, 7.2, 4.51], [2.72, 1.89, 6.82], [3.82, 4.91, 6.86], [8.99, 5.16, 3.47], [5.25, 3.65, 0.21], [7.73, 6.62, 2.05], [8.21, 5.98, 8.38], [3.81, 2.65, 4.92], [2.35, 3.66, 8.53], [5.4, 1.14, 6.27], [1.71, 4.36, 6.05], [3.92, 5.49, 9.59], [1.89, 6.14, 7.93], [7.81, 7.79, 6.97], [6.46, 9.05, 5.32], [5.46, 6.72, 5.88], [5.16, 9.69, 1.71], [5.19, 5.76, 1.75], [2.69, 2.46, 0.43], [7.48, 3.25, 4.35], [5.11, 0.1, 4.01], [3.14, 9.19, 2.93], [0.57, 0.24, 6.77], [9.66, 8.09, 3.32], [3.74, 5.25, 4.11], [10.1, 6.48, 5.58], [6.13, 7.45, 8.83], [1.4, 5.27, 10.16], [2.48, 9.2, 7.59], [4.97, 1.29, 0.32], [9.47, 2.54, 3.24], [0.33, 6.4, 1.71], [6.57, 1.23, 8.78], [4.48, 7.68, 0.27], [9.24, 0.22, 2.26], [9.05, 8.46, 0.94], [9.13, 5.08, 0.34], [6.57, 1.57, 2.39], [5.4, 7.72, 3.32], [5.06, 3.53, 2.94], [2.53, 6.79, 5.77], [9.04, 9.12, 5.47], [1.67, 1.18, 8.82], [2.33, 3.06, 3.17], [3.99, 8.75, 5.52], [5.62, 3.93, 5.65], [1.52, 7.3, 3.61], [2.96, 10.05, 0.29], [1.04, 2.3, 4.99], [3.87, 1.36, 2.43], [0.62, 1.05, 0.58], [6.0, 5.13, 7.91], [4.07, 0.67, 8.52], [1.03, 8.85, 1.38], [10.19, 4.92, 7.91], [7.48, 0.8, 4.48], [7.37, 9.18, 2.93], [10.28, 0.33, 4.32], [1.1, 4.99, 3.78], [7.35, 3.99, 1.79], [0.31, 2.66, 7.35], [6.41, 5.39, 3.82], [0.19, 3.14, 9.66], [9.07, 1.7, 5.88], [7.97, 9.11, 9.1], [9.22, 1.13, 8.68], [6.62, 5.6, 10.27], [0.53, 3.73, 1.64], [7.25, 0.16, 0.59], [8.79, 2.14, 0.73], [7.74, 3.55, 9.32]]}}, "density": {"method": "The volume that VASP's r²SCAN gave after the learned potential's quench.", "known_error": "Against 31 measured amorphous metals it was 3% high on average, and its root-mean-square error in a change was 9%.", "g_per_cm3": 7.59}}